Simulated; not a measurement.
{"formula": "Tl2Hg2PdCl8", "space_group": "C2/m", "property": "orbital make-up of the electronic states", "method": {"name": "r²SCAN+rVV10, with Löwdin's projections of the states", "program": "our DFT code", "known_error": "In our tests on 61 crystals, our DFT code and VASP agreed within 0.05 eV on a centre and 1 point on a share nine times in ten, but another choice of orbitals often changes a share by 10 to 60% of itself, and typically moves a centre by 0.1 eV, or by 0.3 for an early metal's d and 0.7 for a metal's p."}, "notes": ["Our DFT code projects the states on free atoms' orbitals, made orthogonal by Löwdin's method, and our own script averages over energy, so counts and shares are approximate.", "A shell's centre is the mean energy of the middle 80% of its filled states, over all its element's atoms, and its marks are the means around their 10% and 90% points. Its count includes its share of the bonds, so a formally empty shell has one too.", "Energies are from the valence-band top, and states are counted down to −12 eV, or −17 for Tl 6s, Tl 6p, Hg 5d and Cl 3p. A shell may have gaps between its marks, so its centre is a mean and needn't be a level. Weight in a distant band can pull a mark far out, and the centre too.", "The shares of the highest filled and the lowest empty state are means over any states that are degenerate with them. Those within 0.3 eV can differ, since a flatter band nearby can outweigh that state.", "The rest of the states lies in shells that aren't named, such as most elements' outer s, or in no orbital, as between the atoms. Most metals' empty p shells aren't projected on, so their neighbours' counts and shares take in part of that weight.", "These states are calculated without spin–orbit coupling, which would split Hg 5d and Tl 6p.", "The remaining notes are on the crystal's structure and ground state.", "In our tests on compounds of Rh, Ir, Pd, Pt or Au with oxygen or a halogen, the gap in r²SCAN+rVV10 was typically 30 to 50% narrower than HSE06's, which may itself be too wide."], "values": {"filled_shells": {"Tl 6s": {"electrons_per_atom": 2.0, "centre_eV": -3.22, "lower_mark_eV": -4.9, "upper_mark_eV": -0.8}, "Tl 6p": {"electrons_per_atom": 0.8, "centre_eV": null, "lower_mark_eV": null, "upper_mark_eV": -1.1}, "Hg 5d": {"electrons_per_atom": 9.9, "centre_eV": -6.28, "lower_mark_eV": -7.1, "upper_mark_eV": -4.7}, "Pd 4d": {"electrons_per_atom": 8.8, "centre_eV": -1.55, "lower_mark_eV": -4.5, "upper_mark_eV": -0.1}, "Cl 3p": {"electrons_per_atom": 5.4, "centre_eV": -2.61, "lower_mark_eV": -4.9, "upper_mark_eV": -1.0}}, "shares_within_0.3_eV_of_the_valence_band_top_percent": {"Pd 4d": 57, "Cl 3p": 34, "Tl 6s": 4, "Tl 6p": 1, "Hg 5d": 1, "the rest": 4}, "shares_within_0.3_eV_of_the_conduction_band_bottom_percent": {"Cl 3p": 46, "Pd 4d": 43, "Tl 6p": 1, "the rest": 9}, "shares_of_the_highest_filled_state_percent": {"Pd 4d": 43, "Cl 3p": 40, "Tl 6s": 13, "Tl 6p": 1, "the rest": 3}, "shares_of_the_lowest_empty_state_percent": {"Cl 3p": 44, "Pd 4d": 43, "Tl 6p": 1, "the rest": 11}}, "structure": {"cell": {"a": 11.287, "b": 6.633, "c": 9.571, "beta": 108.74}, "sites": [["Tl", "4i", 0.3983, 0, 0.1663], ["Hg", "4i", 0.134, 0, 0.4029], ["Pd", "2a", 0, 0, 0], ["Cl", "4i", 0.0849, 0, 0.6959], ["Cl", "4i", 0.3517, 0, 0.5068], ["Cl", "8j", 0.138, 0.2431, 0.1305]], "relaxed_in": "r²SCAN+rVV10", "starting_structure": "a measured one from the Crystallography Open Database"}, "ground_state": {"method": "r²SCAN+rVV10", "program": "our DFT code", "energy_above_hull_meV_per_atom": 0, "magnetic_order": "none"}, "notes_on_the_results": {"notes": ["Part of Tl 6p lies far down, among the s bands, which pull its lower mark down to −15.2 eV, and can pull its centre too, which comes out at −5.61 eV, so neither is given as a value."]}, "run_times": {"this_property": ["Our DFT code, r²SCAN+rVV10 single point with density of states (13 atoms, 75 k-points, 600-point k-mesh for the density of states): 31 s on 16 vCPUs (AMD EPYC)."]}}